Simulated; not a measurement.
{"formula": "Ba4MgSi2N6", "space_group": "Fddd", "property": "point defect", "of": {"defect": "interstitial H"}, "method": {"name": "HSE06 supercell at one k-point, with the atoms held where r²SCAN left them after a search in PBEsol, and corrected for its size", "program": "VASP 6.6.1, with our DFT code for the band gap and the permittivities, and pydefect 0.10.1 for the correction", "known_error": "Hydrogen's levels were 0.09 eV from measured ones on average in eight semiconductors."}, "notes": ["Charges from +1 to −1 were calculated, in a supercell of 78 atoms whose images lie 11.4 Å apart. There, at one mean-value k-point, away from Γ, VASP relaxed twelve defect structures with PBEsol, and then, with r²SCAN, the best at each charge that the defect held. A relaxation stops, often at its first step in the second functional, once it is predicted to gain under 4 meV more in the first or 8 meV in the second, and that gain is counted. One that runs out of steps may have up to 50 meV left. The size correction (after Kumagai and Oba) uses a static permittivity of 19 to 26 by axis.", "Only its likeliest places were calculated, so a lower one may have been missed. Only the nearest neighbours are listed, so longer bonds may be left out.", "The remaining notes are on the crystal's structure and ground state.", "The gap in r²SCAN is typically 20 to 30% too narrow, by our tests."], "caution": "Some of these results are doubtful; see the notes after them.", "values": {"host_band_gap_eV": 2.56, "stable_charges": [1, -1], "transition_levels": [{"charges": "+1/-1", "above_valence_band_eV": 1.48, "below_conduction_band_eV": 1.07}]}, "structure": {"origin_choice": 2, "cell": {"a": 7.89, "b": 11.363, "c": 20.414}, "sites": [["Ba", "16g", 0.125, 0.125, 0.2938], ["Ba", "16g", 0.125, 0.125, 0.4749], ["Mg", "8a", 0.125, 0.125, 0.125], ["Si", "16e", 0.4671, 0.125, 0.125], ["N", "16f", 0.125, 0.5099, 0.125], ["N", "32h", 0.0855, 0.3705, 0.4431]], "relaxed_in": "r²SCAN", "starting_structure": "a calculated one from the Materials Project"}, "ground_state": {"method": "r²SCAN", "program": "our DFT code", "energy_above_hull_meV_per_atom": 0, "magnetic_order": "none"}, "notes_on_the_results": {"notes": ["VASP then ran HSE06 on two of the defect's structures and on the perfect cell, with the atoms held. Those are the states that were stable in r²SCAN or might become so, and the hybrid hasn't tested any other charge. The valence-band top is the perfect cell's highest level, moved by r²SCAN's step from its k-point to the true top, and the gap of 2.6 eV is HSE06's by our DFT code.", "As the Fermi level rises through the gap, the defect's charge goes from +1 to −1. (+1/−1) lies 1.48 eV above the valence-band top and 1.07 eV below the conduction-band bottom. It takes more than one electron at once (negative U), and there the charge 0 lies 1.05 eV higher by a hydrogen-like estimate.", "Counting from the valence-band top, the study from r²SCAN's energies, in the same gap, has (+1/−1) at 1.46 eV.", "At a charge of +1, it has 1 N at 1.02 Å. At a charge of −1, it has 1 Mg at 1.82 Å and 2 Ba at 2.64 to 2.67 Å.", "HSE06 often makes so wide a gap too narrow, by a few tenths of an eV or, in the widest, by over 2 eV, so levels may lie further from one edge or both than is given, and one just inside the true gap may be missed."]}, "run_times": {"this_property": ["Our DFT code, r²SCAN single point (26 atoms, 24 k-points): 19 s on 4 vCPUs (AMD EPYC).", "Our DFT code, HSE06 single point with band energies (26 atoms, 24 k-points, bands at 3 k-points): 3.1 min on 16 vCPUs (AMD EPYC).", "Our DFT code, r²SCAN single point with band energies (26 atoms, 63 k-points, bands at 4 k-points): 8 s on 16 vCPUs (AMD EPYC).", "Our DFT code, r²SCAN DFPT Γ-point phonons, permittivity and Born charges with their ground state (26 atoms, 45 k-points, further k-points of its own for the field's response): 74 s on 16 vCPUs (AMD EPYC).", "pydefect, finite-size charge corrections, 16 runs: 2 to 3 s each on 4 vCPUs, summing to 38 s.", "Its runs, timed or not, include those on the perfect crystal, and the semilocal search for the defect's structures."]}}